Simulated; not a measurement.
{"formula": "BiFe(BO3)2", "space_group": "R-3", "property": "lattice thermal conductivity", "of": {"temperature_K": 300}, "method": {"name": "the phonons' Boltzmann equation with three-phonon, four-phonon and isotope scattering but none by spins, and wave-like tunnelling between branches, on forces from r²SCAN+U", "program": "The DFT code, phono3py 4.13 and FourPhonon 1.3, with our own scripts for the force constants", "known_error": "In our test of r²SCAN near 300 K on 44 crystals that are bonded in three dimensions, it lay typically 13% above single crystals' measured values and 50% above polycrystals', and one in ten was off by a factor of 2. None of those was a metal or a magnet, or held hydrogen."}, "notes": ["The crystal is taken as perfectly ordered, and any mixing of its elements on one kind of site, as in a solid solution, would usually lower the conductivity, and greatly if their masses differ widely.", "The conductivity is a mean over directions, for the perfect lattice as it is at 0 K, whether or not that survives to this temperature.", "The force constants were fitted to the forces in 70 randomly displaced supercells, with Born charges found by perturbation theory with PBEsol+U, on the crystal as relaxed in that, with a U of 3.5 eV on Fe.", "The strongest bonds set the cubic forces' share, which says little of a loosely held atom.", "The carriers' medians are weighted by the heat that each mode carries, and that of the free path needn't be the product of the other two. These medians follow whichever modes still carry the heat, so more scattering can raise them.", "Branches are counted from the lowest at each wavevector.", "The phonons' mesh has 1,089 wavevectors, and a listed mode's share of the heat is that of all its equivalent wavevectors together. The modes nearest Γ also stand for the longer waves that the mesh misses, so their shares, and those of the lowest frequencies, depend on the mesh.", "Tunnelling between branches is in the conductivity, and is left out of the shares of the heat and of the medians.", "The heat capacity and the diffusivity too are the vibrations' alone.", "Wavevectors q are in the reciprocal axes of the conventional cell.", "The vibrations are calculated without spin–orbit coupling, which can shift them with such heavy atoms.", "The remaining notes are on the crystal's structure and ground state.", "In our tests on oxides, the gap in r²SCAN with a U missed measured ones by 0.5 eV on average, and was about as often too wide as too narrow.", "r²SCAN+U can choose the wrong magnetic order, or give one to a crystal that really has none."], "structure": {"cell": {"a": 4.875, "c": 15.823}, "sites": [["Bi", "3a", 0, 0, 0], ["Fe", "3b", 0, 0, 0.5], ["B", "6c", 0, 0, 0.2399], ["O", "18f", 0.0331, 0.4069, 0.9089]], "relaxed_in": "r²SCAN+U (U = 2.5 eV on Fe)", "starting_structure": "a calculated one, made by putting other elements into a structure from the Materials Project or the Crystallography Open Database and relaxing it with the learned potential PET-OMat"}, "values": {"conductivity_W_per_m_K": 4.9, "conductivity_by_axis_W_per_m_K": {"a": 5.1, "b": 5.1, "c": 4.3}, "isotopically_pure_conductivity_W_per_m_K": 4.9, "conductivity_in_100_nm_grains_W_per_m_K": 3.5, "conductivity_by_axis_within_one_100_nm_grain_W_per_m_K": {"a": 3.8, "b": 3.8, "c": 3.0}, "frequency_below_which_heat_is_carried_in_100_nm_grains_cm-1": {"50%": 82, "90%": 265}, "percent_of_heat_by_the_lowest_three_branches_in_100_nm_grains": 56, "lattice_thermal_diffusivity_mm2_per_s": 1.9, "isochoric_heat_capacity_MJ_per_m3_K": 2.51, "heat_carriers": {"median_free_path_nm": 23, "median_speed_km_per_s": 2.8, "median_lifetime_ps": 7.9, "percent_of_heat_capacity_that_carries_half_the_heat": 0.89}, "frequency_below_which_heat_is_carried_cm-1": {"50%": 59, "90%": 235}, "percent_of_heat_by_frequency_cm-1": {"0 to 50": 39, "50 to 100": 30, "100 to 150": 6, "150 to 200": 11, "200 to 250": 7, "250 to 300": 3, "300 to 350": 2, "over 350": 3}, "percent_of_heat_by_branch": {"1": 25, "2": 24, "3": 20, "4": 3, "5": 5, "6": 5, "7 to 30": 18}, "modes_that_carry_the_most_heat": [{"branch": 2, "at": "q = (1/11, 0, 0)", "equivalent_wavevectors": 6, "frequency_cm-1": 29, "speed_km_per_s": 4.0, "lifetime_ps": 48, "percent_of_heat": 6.7}, {"branch": 3, "at": "q = (1/11, 0, 0)", "equivalent_wavevectors": 6, "frequency_cm-1": 51, "speed_km_per_s": 6.5, "lifetime_ps": 14, "percent_of_heat": 5.0}, {"branch": 2, "at": "q = (1/11, 0, 1/3)", "equivalent_wavevectors": 6, "frequency_cm-1": 30, "speed_km_per_s": 3.1, "lifetime_ps": 57, "percent_of_heat": 4.1}, {"branch": 3, "at": "q = (0, 0, 1/3)", "equivalent_wavevectors": 2, "frequency_cm-1": 38, "speed_km_per_s": 5.3, "lifetime_ps": 45, "percent_of_heat": 3.8}, {"branch": 1, "at": "q = (1/11, 0, 1/3)", "equivalent_wavevectors": 6, "frequency_cm-1": 28, "speed_km_per_s": 3.0, "lifetime_ps": 56, "percent_of_heat": 3.6}, {"branch": 1, "at": "q = (1/11, 0, 0)", "equivalent_wavevectors": 6, "frequency_cm-1": 21, "speed_km_per_s": 3.1, "lifetime_ps": 38, "percent_of_heat": 3.0}, {"branch": 1, "at": "q = (0, 1/11, 1/3)", "equivalent_wavevectors": 6, "frequency_cm-1": 31, "speed_km_per_s": 3.1, "lifetime_ps": 38, "percent_of_heat": 2.7}, {"branch": 3, "at": "q = (0, 1/11, 1/3)", "equivalent_wavevectors": 6, "frequency_cm-1": 59, "speed_km_per_s": 5.3, "lifetime_ps": 9.4, "percent_of_heat": 2.0}], "heat_capacity_weighted_anharmonic_linewidth_percent_of_frequency": 2.4, "cubic_forces_at_classical_thermal_displacements_percent_of_harmonic": 14, "four_phonon_percent_of_heat_carrying_phonons_scattering": 8, "tunnelling_percent_of_conductivity": 9}, "ground_state": {"method": "r²SCAN+U", "program": "dft", "energy_above_hull_meV_per_atom": 11, "magnetic_order": "antiferromagnetic"}, "notes_on_the_results": {"notes": ["The forces are those of the antiferromagnetic state that was calculated, at 0 K. Its spins then have less symmetry than the crystal, so the fit averages the force constants over their domains, and misses the harmonic forces by 1.1%. Heat that the spins carry is left out, and so is their scattering of phonons. That scattering would lower the lattice's part, above all where the spins are disordered. In our test at 300 K, MnF₂, MnO and MnTe, and NiO and Fe₂O₃ with a U, came out at 0.7 to 1.4 times their measured conductivities, but Cr₂O₃ at 3.4 times.", "The conductivity would be 9% higher without four-phonon scattering, and unchanged in the relaxation-time approximation.", "Our own correction for the longest sound waves, which phono3py's mesh samples poorly, gives 13% of the conductivity.", "The grains' walls are taken to scatter every phonon. The conductivity in grains includes 0.43 W/(m K) of tunnelling, which was calculated again with the walls' scattering added to the modes' widths. The values by axis within one grain include tunnelling.", "Tunnelling isn't calculated again for the mean values without four-phonon scattering and with one isotope of each element, but is held at 0.44 W/(m K).", "By the fitted force constants, the lowest optical mode at Γ is 115 cm⁻¹, moving the atoms mostly perpendicular to c, with 42% of its kinetic energy on Bi, 34% on O and 18% on Fe; and the lowest mode of the waves that double the cell, at q = (0, 1/2, 1), is 52 cm⁻¹, moving the atoms mostly perpendicular to c, with 69% of its kinetic energy on Bi, 18% on O and 11% on Fe. A mode can be low because its atoms are heavy, so these shares needn't show which atom is held most loosely.", "A separate calculation of its harmonic spectrum, by frozen waves, found no imaginary mode at its own wavevectors."]}, "run_times": {"this_property": ["Drawing of randomly displaced supercells: 2 s on 4 vCPUs (AMD EPYC).", "r²SCAN+U single point, 74 runs (spin-polarised): from 6 s (60 atoms, 4 k-points) to 71 s (100 atoms, 4 k-points) on 16 vCPUs (AMD EPYC), summing to 29 min.", "PBEsol+U single point (20 atoms, 40 k-points, spin-polarised): 12 s on 4 vCPUs (AMD EPYC).", "PBEsol+U single point (20 atoms, 192 k-points, spin-polarised): 17 s on 16 vCPUs (AMD EPYC).", "PBEsol+U relaxation (20 atoms, 40 k-points, spin-polarised, 5 steps): 11 s on 16 vCPUs (AMD EPYC).", "PBEsol+U single point with band energies, 2 runs (20 atoms, 192 k-points, spin-polarised): 19 s (bands at 46 k-points) and 30 s (bands at 186 k-points) on 16 vCPUs (AMD EPYC).", "PBEsol+U DFPT permittivity and Born charges with their ground state (20 atoms, 80 k-points, further k-points of its own for the field's response, spin-polarised): 45 s on 16 vCPUs (AMD EPYC).", "phono3py and FourPhonon, phonon Boltzmann transport with three-phonon scattering and randomly sampled four-phonon processes, after a fit of force constants to given forces (10 atoms, 1,089 three-phonon q-points): 4.0 min on 16 vCPUs (AMD EPYC).", "Together these used 9.5 vCPU-hours."]}}